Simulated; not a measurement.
{"formula": "Y3ZrO", "space_group": "Pm-3m", "property": "Bader charges", "method": {"name": "r²SCAN, with Bader's analysis of the density", "program": "our DFT code", "known_error": "In our tests on over 100 crystals, our DFT code's and VASP's mean charges of an element differed by 0.01 e in the median, and by about 0.3 e at most, in perchlorates, where our DFT code's match a calculation with all the electrons."}, "notes": ["A Bader charge is not an oxidation state: in a salt it's usually smaller, and in an alloy it also counts how the atoms share the space.", "Our own script averages the atoms' charges, and gives any maximum of the density on a bond between two like atoms of a non-metal or metalloid to those atoms.", "Electrons between the atoms, as in an electride, count as an atom's unless the density has a maximum there.", "The remaining notes are on the crystal's structure and ground state.", "r²SCAN can give a metal moments that are too large, or that the real one lacks, and can choose the wrong order."], "caution": "The crystal's structure or ground state is in some doubt; see the notes after the results.", "values": {"mean_charges_e": {"Y": 1.06, "Zr": -1.61, "O": -1.58}, "mean_basin_volumes_Å3": {"Y": 20.5, "Zr": 41.5, "O": 13.6}}, "structure": {"cell": {"a": 4.886}, "sites": [["Y", "3c", 0, 0.5, 0.5], ["Zr", "1a", 0, 0, 0], ["O", "1b", 0.5, 0.5, 0.5]], "relaxed_in": "r²SCAN", "starting_structure": "a calculated one from the Alexandria database"}, "ground_state": {"method": "r²SCAN", "program": "our DFT code", "energy_above_hull_meV_per_atom": 127, "magnetic_order": "antiferromagnetic"}, "notes_on_the_results": {"notes": ["The remaining notes are on the crystal's structure and ground state.", "In its magnetic order, a distortion strains the crystal by up to 2.9%, which is averaged out in the structure that is given."]}, "run_times": {"this_property": ["Our DFT code, r²SCAN single point with Bader charges (10 atoms, 384 k-points, spin-polarised): 16 s on 16 vCPUs (AMD EPYC)."]}}